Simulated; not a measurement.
{"formula": "CaBi2Ta2O9", "space_group": "Cmc2_1", "property": "Seebeck coefficient against doping and temperature", "of": {"carriers": "electrons"}, "method": {"name": "Boltzmann equation at a constant relaxation time, on r²SCAN's bands with spin–orbit coupling", "program": "The DFT code and BoltzTraP2 26.3.1", "known_error": "In our only tests with gaps over 1 eV in r²SCAN, on three oxides and TiCoSb, whose gaps reach 2.2 eV, it fell short of all 14 measured coefficients, typically by a third. Our checks add no k-points between the lines that a note describes, so a value can occasionally be off by several times what they show, above all where many bands cross near an edge, as in a supercell."}, "notes": ["Each mass is that of one parabolic band with as many electrons and the same conductivity or Seebeck coefficient.", "While one sign of carrier conducts, the coefficient depends on how the relaxation time changes with energy, and not on its length. The second set of values has scattering in proportion to the density of states, which in doped crystals missed measurements by more, nearly always falling short, and sometimes had the wrong sign.", "Doping only moves the Fermi level in the static crystal's bands, which is crude at 10²¹ per cm³. Phonon drag and polarons are left out, and whether the crystal can be so doped or so heated isn't calculated.", "The remaining notes are on the crystal's structure and ground state.", "With spin–orbit coupling a gap in r²SCAN is usually too narrow, so it needn't be nearer the real one than the gap without."], "caution": "Some of these results are doubtful; see the notes after them.", "values": {"net_doping_per_cm3": [1e+18, 1e+19, 1e+20, 1e+21], "seebeck_coefficient_microvolt_per_K": {"300 K": [-535, -338, -149, -56], "600 K": [-626, -429, -237, -98], "900 K": [-688, -491, -297, -130]}, "seebeck_coefficient_with_scattering_by_density_of_states_microvolt_per_K": {"300 K": [-503, -307, -123, -30], "600 K": [-574, -376, -182, -49], "900 K": [-621, -423, -228, -71]}, "seebeck_coefficient_by_axis_microvolt_per_K": {"a": {"300 K": [null, null, -100, 3], "600 K": [-561, -364, -174, -24], "900 K": [-613, -415, -222, -62]}, "b": {"300 K": [-544, -346, -152, -52], "600 K": [-623, -425, -231, -92], "900 K": [-680, -482, -287, -122]}, "c": {"300 K": [-532, -334, -149, -61], "600 K": [-635, -437, -248, -106], "900 K": [-701, -503, -309, -138]}}, "conductivity_over_relaxation_time_1e18_per_ohm_m_s": {"300 K": [0.022, 0.22, 2.2, 21], "600 K": [0.021, 0.21, 2.1, 20], "900 K": [0.021, 0.21, 2.1, 19]}, "conductivity_over_relaxation_time_by_axis_1e18_per_ohm_m_s": {"a": {"300 K": [null, null, 0.22, 0.74], "600 K": [0.0019, 0.019, 0.16, 0.68], "900 K": [0.0014, 0.013, 0.12, 0.61]}, "b": {"300 K": [0.033, 0.33, 3.5, 29], "600 K": [0.033, 0.33, 3.3, 29], "900 K": [0.031, 0.31, 3.1, 27]}, "c": {"300 K": [0.029, 0.29, 2.9, 32], "600 K": [0.029, 0.29, 2.9, 32], "900 K": [0.03, 0.3, 3.0, 31]}}, "fermi_level_above_the_conduction_band_bottom_eV": {"300 K": [-0.1, -0.04, 0.04, 0.24], "600 K": [-0.25, -0.13, 0.01, 0.23], "900 K": [-0.42, -0.24, -0.05, 0.21]}, "conductivity_mass_in_electron_masses": {"300 K": [1.3, 1.3, 1.3, 1.4], "600 K": [1.3, 1.3, 1.3, 1.4], "900 K": [1.4, 1.4, 1.4, 1.4]}, "seebeck_mass_in_electron_masses": {"300 K": [1.4, 1.4, 1.3, 1.9], "600 K": [1.4, 1.4, 1.4, 1.8], "900 K": [1.5, 1.5, 1.5, 1.7]}, "highest_power_factor_over_relaxation_time_1e10_W_per_m_K2_s": {"300 K": 6.5, "600 K": 20, "900 K": 33}, "doping_at_that_power_factor_per_cm3": {"300 K": 9e+20, "600 K": 9e+20, "900 K": 9e+20}, "seebeck_coefficient_at_that_power_factor_microvolt_per_K": {"300 K": -58, "600 K": -102, "900 K": -137}, "with_a_coefficient_of_at_least_100_microvolt_per_K": {"highest_power_factor_over_relaxation_time_1e10_W_per_m_K2_s": {"300 K": 4.8}, "doping_at_that_power_factor_per_cm3": {"300 K": 1e+20}, "seebeck_coefficient_at_that_power_factor_microvolt_per_K": {"300 K": -152}}, "gap_of_these_bands_eV": 3.3}, "structure": {"cell": {"a": 25.101, "b": 5.435, "c": 5.491}, "sites": [["Ca", "4a", 0, 0.2447, 0], ["Bi", "8b", 0.1989, 0.2213, 0.0418], ["Ta", "8b", 0.0815, 0.2525, 0.4659], ["O", "4a", 0, 0.3274, 0.4297], ["O", "8b", 0.0615, 0.0371, 0.7342], ["O", "8b", 0.0858, 0.4483, 0.1515], ["O", "8b", 0.1543, 0.1722, 0.4522], ["O", "8b", 0.251, 0.484, 0.2635]], "relaxed_in": "r²SCAN", "starting_structure": "a measured one from the Crystallography Open Database"}, "ground_state": {"method": "r²SCAN", "program": "dft", "energy_above_hull_meV_per_atom": 0, "magnetic_order": "none"}, "notes_on_the_results": {"notes": ["The bands have a gap of 3.30 eV, against a gap of 3.45 eV without spin–orbit coupling.", "The sums count the calculated bands' states within 1.2 eV of the band edges, with BoltzTraP2's limit on the Fermi function's argument (fd._FD_XMAX) set to 60. For the second set, our script finds the mean squared velocity at each energy in bins of 0.005 meV, on up to eight randomly shifted k-meshes.", "BoltzTraP2 interpolated the bands from 525 k-points that symmetry leaves distinct, and misses further points near the edges by about 1 meV. The crystal's lattice planes lie up to 12.6 Å apart, so each k-point near a band edge was put on a line of 16 across the zone, at right angles to those planes. As a check, the sums were repeated with lines of half as many, and with a Fourier series that is smoother from one line to the next, each time with other random shifts. That changes the given tables of Seebeck coefficients and conductivities by 4% or less, with a coefficient's size taken as at least 86 μV/K and at most 500. Any that it changes by over 5%, or doesn't give, is null, as is an axis's coefficient wherever its conductivity is. So is any mass or power factor that rests on one, or itself changes by over 10%, or whose best doping isn't settled.", "The values without an axis are for grains of all orientations side by side. It can conduct under 5% as well along a as it does at best, so the coefficient there is of little use.", "The highest power factor is sought among the dopings of 10¹⁷ to 10²¹ per cm³ that give the coefficient the carriers' own sign, and leave the Fermi level within 0.5 eV of the gap. At 300 K its coefficient is under 100 μV/K in size, so the carriers' own conduction of heat would leave a poor thermoelectric.", "The remaining notes are on the crystal's structure and ground state.", "Learned potentials relaxed some other structures of this formula and put them higher, and DFT didn't calculate them, so one may still be lower.", "Without spin–orbit coupling, a wide gap in r²SCAN of an oxide of Bi is typically within about 10% of the measured edge of absorption."]}, "run_times": {"this_property": ["r²SCAN+SOC single point with band energies, 3 runs (28 atoms, 36 k-points): from 2.0 min (bands at 27 k-points) to 2.8 min (bands at 110 k-points) on 16 vCPUs (Intel Xeon), summing to 6.8 min.", "r²SCAN+SOC single point with band energies, 3 runs (28 atoms, 36 k-points, bands at 131 k-points): 6.8 to 19 min each on 16 vCPUs (Intel Xeon), summing to 33 min.", "BoltzTraP2, band interpolation and Boltzmann transport, 3 runs (28 atoms, 48 bands): from 66 s (288 irreducible k-points) to 87 s (525 irreducible k-points) on 4 vCPUs (AMD EPYC), summing to 3.7 min.", "Together these used 11 vCPU-hours."]}}